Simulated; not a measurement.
{"formula": "AuAlTe2", "space_group": "P-1", "property": "effective masses", "method": {"name": "r²SCAN+rVV10 without spin–orbit coupling or phonons, as the bare bands' conductivity masses, averaged over each edge's carriers at 300 K", "program": "The DFT code and BoltzTraP2 26.3.1", "known_error": "In our tests against HSE06 with spin–orbit coupling, r²SCAN's mean masses were 8% off for the electrons of 12 semiconductors and 13% off for the holes of nine, which were mostly too light."}, "notes": ["The layers lie in the ab plane.", "A carrier's mass is the harmonic mean over directions.", "The distance to the next band is the least at one k-point, among the states within 0.1 eV of the edge.", "Spin–orbit coupling on its heavy atoms can change the masses markedly.", "The remaining notes are on the crystal's structure and ground state.", "Without spin–orbit coupling, a narrow gap in r²SCAN+rVV10 of a compound of Sb, Te, Hg or Tl can be too wide as well as too narrow.", "With spin–orbit coupling a gap in r²SCAN+rVV10 is usually too narrow, so it needn't be nearer the real one than the gap without."], "structure": {"cell": {"a": 5.397, "b": 6.569, "c": 6.543, "alpha": 86.3, "beta": 88.56, "gamma": 89.97}, "sites": [["Au", "2i", 0.0019, 0.2695, 0.4997], ["Al", "2i", 0.5, 0.2484, 0.4999], ["Te", "2i", 0.2717, 0.0163, 0.2367], ["Te", "2i", 0.2868, 0.4828, 0.7766]], "relaxed_in": "r²SCAN+rVV10", "starting_structure": "a calculated one from the Alexandria database"}, "values": {"electron_mass_mₑ": 0.39, "electron_masses_by_direction_mₑ": {"at 8° from the normal to the ac plane": 0.23, "at 11° from c": 0.56, "at 8° from the normal to the bc plane": 0.63}, "electron_mass_within_layers_mₑ": 0.34, "electron_density_of_states_mass_mₑ": 0.46, "effective_density_of_conduction_states_at_300_K_per_cm3": 7.9e+18, "conduction_bottom_at": "Γ", "distance_to_the_next_conduction_band_eV": 0.31, "hole_mass_mₑ": 0.77, "hole_masses_by_direction_mₑ": {"at 18° from [01−1]": 0.54, "at 26° from [10−1]": 0.69, "at 18° from [111]": 1.7}, "hole_mass_within_layers_mₑ": 0.71, "hole_density_of_states_mass_mₑ": 1.5, "effective_density_of_valence_states_at_300_K_per_cm3": 4.5e+19, "valence_top_at": "Γ", "distance_to_the_next_valence_band_eV": 0.09}, "ground_state": {"method": "r²SCAN+rVV10", "program": "dft", "energy_above_hull_meV_per_atom": 68, "magnetic_order": "none"}, "notes_on_the_results": {"notes": ["The remaining notes are on the crystal's structure and ground state.", "Another structure of this formula, one from OQMD in space group Ibam, lies 61 meV per atom below the crystal."]}, "run_times": {"this_property": ["r²SCAN+rVV10 single point with band energies, 5 runs (8 atoms, 48 k-points): from 12 s (bands at 122 k-points) to 20 s (bands at 320 k-points) on 16 vCPUs (Intel Xeon), summing to 72 s.", "BoltzTraP2, band interpolation and Boltzmann transport (8 atoms, 4 bands, 649 irreducible k-points): 12 s on 4 vCPUs (AMD EPYC).", "Together these used 20 vCPU-minutes."]}}